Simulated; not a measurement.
{"material": "amorphous SiO₂/largely crystalline HfO₂ with an oxide layer of 75% Ba and 25% Cs", "family": "dipole layers between amorphous silica and largely crystalline hafnia", "design": {"dopant": "Ba", "codopant": "Cs", "share": 25}, "added_cations_1e14_per_cm2": {"Ba": 5.44, "Cs": 1.81}, "method": "Learned potentials made this structure. NEP89 quenched the two films, and PET-MAD relaxed them, and then, with every mass set to 25 u, melted the middle of the stack at 5000 K, held it at 3200 K for 4.5 ps, cooled it to 1400 K in 9 ps and then to 100 K, and relaxed it. r²SCAN at 500 eV (PAW, Γ point, dipole correction) then relaxed it for up to 12 steps, towards 0.12 eV/Å. Atoms tagged 0 stayed where the potentials put them, and those tagged 2 moved as one body. The undoped stacks' and crystalline oxides' values were calculated beforehand in the DFT code, with the same PAW files. A threshold shift is the vacuum step of a blank, which is the same stack with a layer of HfO₂, less this stack's.", "check_against_measurements": "This method missed its check: for six elements, differences between mean shifts were 0.32 V off, where 0.25 was allowed and predicting no change gives 0.44. That supports a large change's direction, and not its size. The other quantities are unchecked. No measured shift was compared for Ba. No measured shift was compared for Cs.", "limits": "There is no silicon channel, gate metal or fixed charge, and the layer was put at the interface by hand. The potentials have no explicit long-range electrostatics. PET-MAD's energies favour large dipoles more than r²SCAN's do, so it probably exaggerates differences between layers. The slab's free faces can set its gap. The melt's height is fixed by an assumed volume for each oxide, which the added thickness mostly repeats.", "note": "This is one small glass. Its step scatters from glass to glass by 0.6 to 1.2 V, depending on the layer, so only the mean of many is a prediction. A state's shares are as the DFT code divides it among the atoms, and another division would give other shares.", "zero_of_the_shifts": "The blank only adds HfO₂ to HfO₂, which should shift nothing, yet its vacuum step lies 0.26 ± 0.05 V from that of the stack with no layer, for an unknown cause. So the zero of these shifts is unsure by about that much, and those from the blank were mostly more negative than the measured ones.", "threshold_shift_of_all_cells_V": {"mean": -1.542, "standard_error": 0.089, "cells": 127, "mean_from_the_stack_with_no_layer": -1.273}, "r2SCAN": {"vacuum_step_hafnia_less_silica_eV": -1.061, "slab_gap_eV": 3.177, "highest_filled_state_shares": {"O": 0.88, "Si": 0.0, "Hf": 0.0, "Ba": 0.09, "Cs": 0.03}, "lowest_empty_state_shares": {"O": 0.4, "Si": 0.0, "Hf": 0.6, "Ba": 0.0, "Cs": 0.0}, "threshold_shift_V": -0.488, "largest_force_left_eV_per_angstrom": 0.09, "dopants": {"Ba": {"effective_coordination_number": 5.32, "oxygen_bond_angstrom": 2.682, "share_of_its_oxygens_on_Si": 0.55, "share_of_its_oxygens_on_Hf": 0.55}, "Cs": {"effective_coordination_number": 4.52, "oxygen_bond_angstrom": 3.065, "share_of_its_oxygens_on_Si": 0.33, "share_of_its_oxygens_on_Hf": 0.56}}, "Si_O_Si_bridges": 43, "oxygens_on_one_Si": 10, "O_O_bonds": 0}, "structure_from_the_learned_potentials": {"cell_angstrom": [10.5, 10.5, 30.0], "elements": "O O Si O O O O O O O Si O O O Si Si O O Si Si O O Si Si O O Si O Si Si O Si Si Si Si Si O Si Si O Si O Si O O O O O Si O O O O O O Si O O O O O O O Si O O Si O O O O O Hf O O Hf O O O O O Hf Hf Hf O Hf O O O O Hf O O O Hf O O Hf Hf O O O O O O O Hf O O O Hf Hf Hf O O O O O O O O Hf O O O Hf Hf Hf O Hf O Hf O O Hf O O O O Hf Hf Hf O O O Ba Ba O Ba O O Ba Ba Ba O Cs O Cs O", "tags": "010111010010110100001001011111000111000000000101000011110111110111111000211212212211112222212211112211211212211121122121221121121222211211221221111111111111111", "positions_angstrom": [[8.918, 8.432, 8.422], [0.028, 0.205, 12.763], [9.775, 1.052, 7.188], [7.518, 9.918, 10.163], [9.585, 8.688, 11.132], [5.578, 0.831, 11.398], [4.837, 8.443, 8.02], [2.277, 1.668, 12.892], [6.283, 1.078, 8.636], [0.777, 1.049, 6.601], [4.881, 7.018, 13.424], [5.702, 6.305, 5.591], [0.976, 10.235, 10.333], [5.077, 6.675, 10.046], [7.134, 6.383, 6.464], [9.938, 4.395, 12.721], [3.78, 4.45, 5.336], [2.109, 9.531, 5.476], [1.842, 8.138, 6.317], [5.511, 2.351, 7.99], [5.545, 8.074, 14.449], [2.535, 3.349, 7.29], [4.111, 5.93, 5.987], [7.936, 3.707, 10.403], [6.579, 3.515, 7.767], [9.537, 5.37, 13.905], [0.653, 1.206, 9.814], [3.99, 7.856, 12.307], [0.358, 9.54, 11.635], [8.404, 8.581, 9.989], [4.159, 5.885, 7.611], [8.142, 3.76, 7.489], [2.794, 3.078, 8.859], [0.001, 4.292, 17.655], [2.073, 5.228, 11.081], [0.736, 1.752, 12.585], [8.94, 2.442, 6.889], [2.239, 0.499, 6.174], [9.228, 8.556, 6.831], [8.087, 7.658, 6.062], [5.133, 6.892, 8.454], [8.111, 5.044, 6.464], [3.501, 2.99, 6.026], [4.367, 2.756, 9.059], [4.866, 2.257, 6.516], [0.275, 2.149, 11.052], [2.849, 6.98, 5.668], [6.611, 4.667, 10.541], [3.508, 9.333, 8.349], [3.264, 0.193, 7.455], [6.653, 6.576, 8.006], [2.259, 8.384, 7.886], [7.597, 7.251, 10.512], [2.272, 6.75, 10.499], [3.067, 4.942, 12.27], [2.872, 8.105, 11.147], [0.204, 7.961, 6.374], [2.257, 4.256, 9.792], [7.627, 2.136, 10.519], [6.038, 6.254, 12.504], [1.613, 8.631, 12.111], [1.112, 4.391, 16.546], [8.663, 4.085, 9.0], [6.66, 0.815, 10.243], [3.395, 9.183, 10.01], [10.43, 2.938, 13.383], [6.396, 6.24, 10.914], [1.998, 1.736, 9.176], [0.577, 5.093, 11.761], [9.102, 10.183, 6.579], [2.8, 1.732, 5.243], [9.939, 0.973, 8.808], [10.492, 8.021, 24.33], [0.028, 0.182, 19.022], [1.696, 2.712, 20.897], [6.992, 2.773, 24.332], [3.561, 5.058, 19.081], [1.745, 4.066, 24.704], [3.492, 1.298, 22.943], [2.462, 7.061, 17.399], [10.49, 9.272, 22.746], [3.492, 2.771, 24.33], [3.395, 9.318, 20.556], [10.46, 9.351, 20.653], [3.926, 7.554, 19.816], [8.568, 6.397, 18.932], [8.742, 1.627, 24.757], [3.492, 6.548, 22.945], [6.993, 6.548, 22.944], [8.74, 9.316, 24.704], [8.742, 5.435, 23.232], [8.768, 10.45, 21.164], [10.493, 6.55, 22.941], [1.741, 1.625, 24.755], [1.752, 1.381, 19.396], [5.255, 6.336, 17.175], [8.177, 1.696, 17.175], [0.045, 4.042, 20.64], [3.492, 8.022, 24.332], [5.241, 1.625, 24.756], [1.727, 0.062, 21.132], [4.591, 9.565, 16.579], [10.491, 1.299, 22.944], [0.224, 5.465, 18.969], [9.144, 8.01, 20.136], [5.242, 6.875, 24.756], [6.965, 3.828, 20.685], [6.991, 9.271, 22.748], [10.491, 4.022, 22.75], [6.959, 4.977, 19.046], [7.139, 9.255, 20.561], [4.056, 7.803, 16.145], [6.993, 8.02, 24.331], [1.708, 5.262, 21.064], [8.605, 7.356, 17.325], [5.238, 4.066, 24.705], [8.738, 4.068, 24.706], [2.599, 8.36, 14.948], [6.992, 1.298, 22.945], [8.639, 2.728, 20.32], [8.744, 6.875, 24.757], [5.242, 0.185, 23.232], [8.828, 5.195, 21.064], [3.078, 10.424, 18.977], [3.492, 4.022, 22.747], [3.616, 3.671, 20.554], [8.782, 1.294, 18.882], [1.74, 0.186, 23.229], [8.979, 4.688, 17.423], [5.242, 5.436, 23.232], [5.241, 9.316, 24.705], [8.74, 0.187, 23.232], [6.991, 4.02, 22.749], [5.241, 5.176, 21.098], [5.32, 6.229, 19.138], [1.74, 9.316, 24.703], [3.209, 2.561, 18.788], [1.519, 8.145, 20.238], [3.492, 9.27, 22.747], [10.492, 2.772, 24.332], [2.118, 6.521, 19.232], [1.741, 5.436, 23.232], [1.74, 6.875, 24.757], [7.278, 10.485, 19.064], [8.701, 4.088, 11.749], [7.566, 5.982, 15.525], [4.621, 3.047, 12.597], [6.764, 7.521, 19.642], [1.546, 6.193, 14.308], [5.266, 10.011, 21.018], [0.199, 2.934, 18.678], [3.927, 10.391, 13.994], [5.302, 1.053, 17.715], [3.678, 4.045, 16.44], [4.194, 5.988, 14.488], [0.287, 9.155, 16.484], [4.797, 2.212, 15.1], [7.874, 1.231, 14.354], [5.376, 2.671, 20.44]]}, "structure_after_r2SCAN": {"cell_angstrom": [10.5, 10.5, 30.0], "elements": "O O Si O O O O O O O Si O O O Si Si O O Si Si O O Si Si O O Si O Si Si O Si Si Si Si Si O Si Si O Si O Si O O O O O Si O O O O O O Si O O O O O O O Si O O Si O O O O O Hf O O Hf O O O O O Hf Hf Hf O Hf O O O O Hf O O O Hf O O Hf Hf O O O O O O O Hf O O O Hf Hf Hf O O O O O O O O Hf O O O Hf Hf Hf O Hf O Hf O O Hf O O O O Hf Hf Hf O O O Ba Ba O Ba O O Ba Ba Ba O Cs O Cs O", "tags": "010111010010110100001001011111000111000000000101000011110111110111111000211212212211112222212211112211211212211121122121221121121222211211221221111111111111111", "positions_angstrom": [[8.918, 8.432, 8.422], [0.158, 0.26, 12.761], [9.775, 1.052, 7.188], [7.553, 9.932, 10.152], [9.616, 8.735, 11.157], [5.605, 0.836, 11.368], [4.837, 8.443, 8.02], [2.422, 1.737, 12.736], [6.283, 1.078, 8.636], [0.777, 1.049, 6.601], [5.055, 7.204, 13.317], [5.702, 6.305, 5.591], [1.003, 10.238, 10.306], [5.118, 6.653, 10.038], [7.134, 6.383, 6.464], [10.09, 4.472, 12.659], [3.78, 4.45, 5.336], [2.109, 9.531, 5.476], [1.842, 8.138, 6.317], [5.511, 2.351, 7.99], [5.864, 8.285, 14.187], [2.535, 3.349, 7.29], [4.111, 5.93, 5.987], [8.008, 3.706, 10.432], [6.579, 3.515, 7.767], [9.768, 5.504, 13.811], [0.659, 1.206, 9.798], [4.107, 7.969, 12.206], [0.415, 9.574, 11.634], [8.45, 8.604, 9.993], [4.159, 5.885, 7.611], [8.142, 3.76, 7.489], [2.794, 3.078, 8.859], [0.672, 4.71, 17.427], [2.139, 5.318, 11.039], [0.868, 1.816, 12.529], [8.94, 2.442, 6.889], [2.239, 0.499, 6.174], [9.228, 8.556, 6.831], [8.087, 7.658, 6.062], [5.133, 6.892, 8.454], [8.111, 5.044, 6.464], [3.501, 2.99, 6.026], [4.367, 2.756, 9.059], [4.866, 2.257, 6.516], [0.28, 2.157, 11.025], [2.849, 6.98, 5.668], [6.676, 4.663, 10.547], [3.508, 9.333, 8.349], [3.264, 0.193, 7.455], [6.653, 6.576, 8.006], [2.259, 8.384, 7.886], [7.666, 7.255, 10.486], [2.359, 6.821, 10.414], [3.09, 5.114, 12.284], [2.929, 8.164, 11.112], [0.204, 7.961, 6.374], [2.362, 4.285, 9.801], [7.661, 2.142, 10.533], [6.116, 6.279, 12.447], [1.656, 8.632, 12.086], [1.745, 4.747, 16.276], [8.663, 4.085, 9.0], [6.696, 0.824, 10.228], [3.416, 9.266, 9.993], [10.622, 3.036, 13.335], [6.466, 6.248, 10.866], [1.994, 1.746, 9.159], [0.615, 5.15, 11.585], [9.102, 10.183, 6.579], [2.8, 1.732, 5.243], [9.939, 0.973, 8.808], [11.232, 8.471, 24.066], [0.751, 0.614, 18.746], [2.412, 3.166, 20.638], [7.731, 3.224, 24.069], [4.25, 5.519, 18.862], [2.484, 4.517, 24.441], [4.231, 1.748, 22.679], [2.922, 7.52, 17.25], [11.23, 9.723, 22.483], [4.231, 3.222, 24.067], [4.119, 9.771, 20.311], [11.197, 9.79, 20.379], [4.641, 8.042, 19.507], [9.267, 6.856, 18.596], [9.482, 2.078, 24.493], [4.231, 6.999, 22.681], [7.732, 6.998, 22.681], [9.48, 9.767, 24.441], [9.482, 5.886, 22.968], [9.502, 10.882, 20.891], [11.232, 7.001, 22.677], [2.48, 2.076, 24.491], [2.46, 1.822, 19.149], [5.806, 6.799, 16.935], [8.922, 2.129, 16.928], [0.742, 4.478, 20.387], [4.232, 8.472, 24.068], [5.981, 2.076, 24.492], [2.452, 0.542, 20.866], [5.133, 9.945, 16.265], [11.231, 1.75, 22.68], [0.953, 5.865, 18.722], [9.935, 8.46, 19.754], [5.982, 7.326, 24.493], [7.692, 4.317, 20.411], [7.73, 9.722, 22.484], [11.23, 4.473, 22.486], [7.645, 5.438, 18.744], [7.862, 9.703, 20.294], [4.446, 8.196, 15.977], [7.733, 8.471, 24.068], [2.417, 5.7, 20.831], [9.188, 7.814, 16.984], [5.977, 4.517, 24.442], [9.478, 4.518, 24.443], [2.993, 8.748, 14.778], [7.732, 1.749, 22.681], [9.347, 3.186, 20.065], [9.484, 7.326, 24.493], [5.981, 0.636, 22.968], [9.544, 5.65, 20.801], [3.783, 10.854, 18.725], [4.231, 4.472, 22.483], [4.337, 4.113, 20.303], [9.496, 1.73, 18.637], [2.48, 0.636, 22.966], [9.67, 5.172, 17.193], [5.981, 5.886, 22.969], [5.981, 9.766, 24.441], [9.48, 0.637, 22.968], [7.731, 4.471, 22.485], [5.973, 5.651, 20.835], [6.016, 6.694, 18.887], [2.479, 9.767, 24.439], [3.94, 2.989, 18.558], [2.289, 8.573, 20.183], [4.232, 9.721, 22.484], [11.232, 3.222, 24.069], [2.806, 6.973, 19.094], [2.48, 5.887, 22.969], [2.48, 7.326, 24.493], [7.984, 10.914, 18.791], [8.781, 4.088, 11.779], [7.937, 6.397, 15.333], [4.761, 3.27, 12.384], [7.496, 7.965, 19.383], [1.732, 6.518, 14.288], [6.004, 10.463, 20.752], [0.888, 3.351, 18.43], [4.34, 10.643, 13.722], [5.944, 1.385, 17.457], [4.286, 4.404, 16.265], [4.35, 6.298, 14.452], [0.653, 9.816, 16.058], [5.289, 2.589, 14.798], [8.05, 1.557, 14.21], [6.114, 3.145, 20.178]]}, "run_times": ["melt and quench of 2 cells with the learned potential PET-MAD, 64 runs (159 atoms): 1,975 to 6,452 s each on 4 vCPUs (AMD EPYC, Intel Xeon).", "r²SCAN relaxation, 127 runs (159 atoms): 155 to 1,009 s each on 16 vCPUs (AMD EPYC, Intel Xeon).", "HSE06 single point, 4 runs (159 atoms): 439 to 896 s each on 16 vCPUs (AMD EPYC, Intel Xeon).", "r²SCAN relaxation (159 atoms): 468 s on 16 vCPUs (AMD EPYC)."]}